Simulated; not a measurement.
{"formula": "AgGaO2", "space_group": "Pna2_1", "property": "band gap", "method": {"name": "HSE06, without phonons or spin–orbit coupling, but for the values that name the coupling", "program": "dft", "known_error": "In our tests on 80 compounds of Cu or Ag, HSE06 missed the measured gap by 0.35 eV on average, and was usually too narrow."}, "notes": ["HSE06's band edges were sought on its k-mesh, at points where the ground state's bands lie at or near their edges, and where its own levels pointed to a narrower gap. So a place that symmetry doesn't fix is usually taken from those bands, and is only rough.", "Coordinates of k are in the reciprocal axes of the conventional cell.", "The remaining notes are on the crystal's structure and ground state.", "A real form can lie above another if it is made at high pressure or temperature. DFT can also misrank two forms, as r²SCAN puts rutile above anatase, and hcp Co above bcc."], "caution": "The crystal's structure or ground state is in some doubt; see the notes after the results.", "structure": {"cell": {"a": 5.532, "b": 7.162, "c": 5.502}, "sites": [["Ag", "4a", 0.0474, 0.1288, 0], ["Ga", "4a", 0.0622, 0.6243, 0.0039], ["O", "4a", 0.0396, 0.5815, 0.3334], ["O", "4a", 0.1177, 0.1672, 0.4269]], "relaxed_in": "r²SCAN", "starting_structure": "a measured one from the Crystallography Open Database"}, "values": {"band_gap_eV": 1.86, "gap_type": "indirect", "valence_top_at": "near k = (0.35, 0.5, 0.32)", "conduction_bottom_at": "Γ", "least_direct_gap_eV": 1.94, "least_direct_gap_at": "Γ", "band_gap_with_spin_orbit_eV": 1.78}, "measured": ["Measured: band gap 2.19 eV (powder).", "Measured: band gap 2.1 eV (β).", "Measured: band gap 2.18 eV (β, cristobalite structure)."], "ground_state": {"method": "r²SCAN", "program": "dft", "energy_above_hull_meV_per_atom": 89, "band_gap_eV": 0.72, "magnetic_order": "none"}, "notes_on_the_results": {"notes": ["The gap with spin–orbit coupling is HSE06's, less the 0.08 eV that the coupling takes from the gap in r²SCAN on this structure.", "The remaining notes are on the crystal's structure and ground state.", "The crystal lies 89 meV per atom above another structure of this formula, one from the Materials Project in space group P6_3/mmc."]}, "run_times": {"this_property": ["HSE06 single point with band energies (16 atoms, 64 k-points, bands at 2 k-points): 2.3 min on 16 vCPUs (AMD EPYC).", "r²SCAN+SOC single point with band energies (16 atoms, 72 k-points, with a search for the band edges): 9.3 min on 16 vCPUs (AMD EPYC).", "Together these used 3.1 vCPU-hours.", "Of these, the runs added for a study of the band edges with spin–orbit coupling used 2.5 vCPU-hours."]}}